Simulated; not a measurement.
{"formula": "Cs2Sn(NH2)6", "space_group": "P-3", "property": "point defect", "of": {"defect": "C on N's site"}, "method": {"name": "r²SCAN+rVV10 supercell at one k-point, searched from several starting structures in PBEsol, corrected for its size, and set against HSE06's band edges", "program": "VASP 6.6.1, with our DFT code for the band edges and the permittivity, and pydefect 0.10.1 for the correction", "known_error": "Twenty-four acceptors' levels were 0.26 eV from measured ones on average, and mostly too deep; formation energies were 0.5 eV off for Schottky and Frenkel pairs, nearly all in halides, and a like calculation of neutral oxygen vacancies was 0.8 eV off."}, "notes": ["Charges from +1 to −1 were calculated, in a supercell of 126 atoms whose images lie 11.9 Å apart. There, at one mean-value k-point, away from Γ, VASP relaxed ten defect structures with PBEsol, and then, with r²SCAN+rVV10, the best at each charge that the defect held. A relaxation stops, often at its first step in the second functional, once it is predicted to gain under 4 meV more in the first or 8 meV in the second, and that gain is counted. One that runs out of steps may have up to 50 meV left. The size correction (after Kumagai and Oba) uses a static permittivity of 5.7 to 6.5 by axis.", "The remaining notes are on the crystal's structure and ground state.", "The gap in r²SCAN+rVV10 is typically 20 to 30% too narrow, by our tests."], "caution": "Some of these results are doubtful; see the notes after them.", "structure": {"cell": {"a": 6.869, "c": 5.554}, "sites": [["Cs", "2d", "1/3", "2/3", 0.2402], ["Sn", "1a", 0, 0, 0], ["N", "6g", 0.1071, 0.3028, 0.7824], ["H", "6g", 0.0682, 0.2584, 0.6064], ["H", "6g", 0.1269, 0.7226, 0.7853]], "relaxed_in": "r²SCAN+rVV10", "starting_structure": "a calculated one from the Materials Project"}, "values": {"stable_charges": null, "transition_levels": null, "formation_energy_with_fermi_level_at_valence_band_top_eV": null, "formation_energy_with_fermi_level_in_mid_gap_eV": null}, "ground_state": {"method": "r²SCAN+rVV10", "program": "our DFT code", "energy_above_hull_meV_per_atom": 0, "magnetic_order": "none"}, "notes_on_the_results": {"notes": ["The band edges are HSE06's, by our DFT code, 4.2 eV apart. Aligned by the mean electrostatic potential, HSE06's valence-band top lies 0.59 eV below r²SCAN+rVV10's, and its conduction-band bottom 0.28 eV above r²SCAN+rVV10's, whose gap is 3.38 eV with the supercell's settings. These values leave out spin–orbit coupling, which narrows the ground state's gap by 0.03 eV. Unless it is said below, a deep level stays put while those edges move, so its depth changes by that edge's shift.", "The defect's levels aren't settled, since at a charge of +1 a run didn't finish or didn't settle.", "The study goes on without counting those runs of the defect, so none of the numbers below is settled. As the Fermi level rises through the gap, the defect's charge goes from +1 to −1. (+1/−1) lies 2.86 eV above the valence-band top and 1.38 eV below the conduction-band bottom. It takes more than one electron at once (negative U), and there the charge 0 lies 0.56 eV higher. A missing state could only deepen the acceptor level.", "At a charge of −1, it has 2 H at 1.10 Å, where N had 2 H at 1.02 Å. At a charge of +1, it has 2 H at 1.10 Å, where N had 2 H at 1.02 Å, and lies 2.1 Å off the site, and one H atom has moved 1.9 Å away from the defect's site.", "Formation energy, not settled: 2.38 eV with the Fermi level in mid-gap (0.25 eV at the valence-band top and 1.74 eV at the conduction-band bottom), with chemical potentials, counted from the elements at 0 K, of −0.64 eV for C and −0.37 eV for N, in equilibrium with solid Cs₄Sn₂₃ from the Materials Project, solid NH₃ from the Materials Project, solid Cs(NH₃)NH₂ from the Materials Project and solid Cs₂CN₂ (structure by analogy). By these energies the crystal can't form from H₂ and N₂ at 1000 K and 1 bar (−0.71 eV for H and −1.03 eV for N), so the growth that needs the least of those gases is taken, whether or not it is the best.", "At a charge of +1 at least one starting structure didn't settle, or rearranged the whole cell, and is left out.", "At a charge of +1 it has moved so far that it is really an interstitial beside a vacancy. Only the nearest neighbours are listed, so longer bonds may be left out."]}, "run_times": {"this_property": ["Our DFT code, r²SCAN single point (21 atoms, 4×4×4 k-mesh): 10 s on 4 vCPUs (AMD EPYC).", "Our DFT code, r²SCAN single point (21 atoms, 180 k-points): 7 s on 16 vCPUs (AMD EPYC).", "Our DFT code, r²SCAN single point with band energies (21 atoms, 4×4×4 k-mesh, bands at 62 k-points): 8 s on 16 vCPUs (AMD EPYC).", "Our DFT code, r²SCAN single point with band energies (21 atoms, 4×4×4 k-mesh, bands at 3 k-points): 8 s on 4 vCPUs (AMD EPYC).", "Our DFT code, HSE06 single point (21 atoms, 36 k-points): 24 s on 16 vCPUs (AMD EPYC).", "Our DFT code, r²SCAN single point with band energies (21 atoms, 96 k-points, bands at 4 k-points): 12 s on 4 vCPUs (Intel Xeon).", "Our DFT code, r²SCAN DFPT Γ-point phonons, permittivity and Born charges with their ground state (21 atoms, 4×4×4 k-mesh, further k-points of its own for the field's response): 22 s on 16 vCPUs (AMD EPYC).", "pydefect, finite-size charge corrections, 11 runs: 2 to 3 s each on 4 vCPUs (AMD EPYC), summing to 28 s.", "Its runs, timed or not, include those on the perfect crystal, and any on an element, but not those behind its hull of competing phases."]}}